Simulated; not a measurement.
{"formula": "LuCu2O4", "space_group": "C2/c", "property": "surface energy and band edges", "of": {"face": "(1 1 1)", "terminations": ["O, with O at 0.12 Å and LuO at 0.25 Å beneath it as cut", "Cu, with O at 0.67 Å beneath it as cut"]}, "method": {"name": "r²SCAN on a slab, with HSE06 for the band edges that are marked so", "program": "dft", "known_error": "Magnets with a gap are untested, and on ten faces of other crystals ionisation energies were on average 0.8 eV too low in r²SCAN and 0.4 eV off in HSE06, and up to 1.7 and 1.1 too low."}, "notes": ["Those differ slightly, which adds to the error of any difference between the runs, and can by itself fail a check.", "The slab was started in the crystal's magnetic order, and no other was tried at the face.", "The band edges are the crystal's own, and leave out the face's states in the gap, which either side may hold.", "The moments are sizes, for each element's outermost atoms, however deep those lie. Each is within a sphere whose radius is about 0.4 of its atom's shortest bond, so a change in that bond at the face changes the value by that alone.", "The slab's two sides differ, so its energy and stress are their means, and any pair of numbers is in the order of the terminations.", "The slab's atoms weren't shaken in DFT, so any distortion that orders the orbitals at the face may have been missed. In our tests with a U on six faces whose ions have a choice of orbitals, shaking lowered two surface energies, by 12 and 23%.", "The slab is bare and stoichiometric. A learned potential (PET-OMat) chose its cut and starting positions, from which r²SCAN relaxed it, with its middle held. A reconstruction may have been missed.", "The remaining notes are on the crystal's structure and ground state.", "r²SCAN can choose the wrong magnetic order, or give one to a crystal that really has none."], "caution": "The crystal's structure or ground state is in some doubt; see the notes after the results.", "structure": {"cell": {"a": 7.741, "b": 9.492, "c": 5.531, "beta": 133.64}, "sites": [["Lu", "4e", 0, 0.3752, 0.25], ["Cu", "4a", 0, 0, 0], ["Cu", "4c", 0.25, 0.25, 0], ["O", "8f", 0.1563, 0.1794, 0.2028], ["O", "8f", 0.2055, 0.4258, 0.0965]], "relaxed_in": "r²SCAN", "starting_structure": "a guess, made by putting other elements into another crystal's structure, and relaxing or resizing it with learned potentials", "slab": {"atoms": 112, "thickness_A": 19.6, "surface_cell": {"a": 6.12, "b": 9.88, "gamma": 96.9}}}, "values": {"mean_surface_energy_J_per_m2": 1.36, "ionisation_energy_eV": [5.51, 4.98], "electron_affinity_eV": [5.13, 4.59], "ionisation_energy_hse06_eV": [6.48, 6.11], "electron_affinity_hse06_eV": [4.64, 4.26], "filled_surface_states_above_valence_top_eV": 0.25, "mean_tensile_surface_stress_averaged_over_directions_N_per_m": 1.6, "outer_atoms_move_out_from_slab_middle_A": [{"O": -0.11}, {"Cu": -0.43}], "moment_within_spheres_of_topmost_atoms_μB": [{"Cu": {"least": 0.01, "greatest": 0.55}}, {"Cu": 0.23}], "their_moment_within_spheres_in_the_crystal_μB": [{"Cu": {"least": 0.02, "greatest": 0.57}}, {"Cu": 0.57}]}, "ground_state": {"method": "r²SCAN", "program": "dft", "energy_above_hull_meV_per_atom": 0, "magnetic_order": "antiferromagnetic"}, "notes_on_the_results": {"notes": ["The cut breaks 10.0 Lu–O (2.32 to 2.36 Å) and 6.7 Cu–O (1.91 to 1.94 Å) bonds per nm², besides 1.7 Cu–O (2.77 Å) contacts, for the two new faces together.", "Another cut of this face gives 1.4 J/m², as the mean of its two sides.", "The remaining notes are on the crystal's structure and ground state.", "Without a U, the gap in r²SCAN of a compound with moments on an open d shell can be several times too narrow."]}, "run_times": {"this_property": ["The learned potential PET-OMat, first guess at the structure, which DFT may not use (14 atoms): 9 s on 4 vCPUs (AMD EPYC).", "The learned potential PET-OMat, screening and relaxations of candidate slabs, 3 runs (at most 96 atoms): from 2.2 min (1 face) to 6.9 min (13 faces) on 16 vCPUs (AMD EPYC), summing to 11 min.", "r²SCAN single point, 20 runs (spin-polarised): from 17 s (14 atoms, 210 k-points) to 12 min (112 atoms, 15 k-points, cell with vacuum) on 16 vCPUs, summing to 79 min.", "r²SCAN single point, 4 runs (spin-polarised, cell with vacuum): from 7.5 min to 10 min (both of those: 70 atoms, 90 k-points) on 32 vCPUs (AMD EPYC), summing to 34 min.", "r²SCAN relaxation in a fixed cell, 8 runs (spin-polarised, cell with vacuum): from 4.0 min (70 atoms, 16 k-points, 6 steps) to 13 min (84 atoms, 24 k-points, 6 steps) on 16 vCPUs (AMD EPYC), summing to 62 min.", "r²SCAN relaxation in a fixed cell (140 atoms, 24 k-points, spin-polarised, cell with vacuum, 5 steps): 7.8 min on 32 vCPUs (AMD EPYC).", "r²SCAN single point with band energies, 3 runs (spin-polarised): from 17 s (14 atoms, 128 k-points, bands at 1 k-point) to 12 min (112 atoms, 15 k-points, bands at 17 k-points, cell with vacuum) on 16 vCPUs (AMD EPYC), summing to 22 min.", "r²SCAN single point with band energies (14 atoms, 60 k-points, bands at 1 k-point, spin-polarised): 27 s on 4 vCPUs (AMD EPYC).", "r²SCAN single point with band energies (70 atoms, 90 k-points, bands at 29 k-points, spin-polarised, cell with vacuum): 8.6 min on 32 vCPUs (AMD EPYC).", "HSE06 single point with band energies (14 atoms, 60 k-points, bands at 5 k-points, spin-polarised): 46 s on 16 vCPUs (AMD EPYC).", "HSE06 single point, 2 runs (70 atoms, 6 k-points, spin-polarised, cell with vacuum): 1.9 to 2.1 h each on 32 vCPUs (AMD EPYC).", "r²SCAN relaxation in a fixed cell (42 atoms, 16 k-points, spin-polarised, cell with vacuum, 7 steps): 13 min on 16 vCPUs (AMD EPYC).", "HSE06 single point (42 atoms, 16 k-points, spin-polarised, cell with vacuum): 8.9 min on 16 vCPUs (AMD EPYC).", "HSE06 single point, unfinished (84 atoms, 12 k-points, spin-polarised, cell with vacuum): 7.5 h on 32 vCPUs (AMD EPYC).", "Together these used 446 vCPU-hours.", "These runs were for 5 cuts of its faces together."]}}